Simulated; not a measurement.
{"formula": "Cs2SrPu3O12", "space_group": "R-3m", "property": "band gap", "method": {"name": "HSE06, without phonons or spin–orbit coupling", "program": "dft", "known_error": "We have no test on such magnets, and in our tests on four magnetic dioxides of actinides HSE06 missed the measured gap by 0.3 eV on average."}, "notes": ["Whether the gap is direct is judged in the zone of the magnetic cell, which is twice as large as the crystal's primitive cell and folds its bands.", "Spin–orbit coupling, which is left out, splits a partly filled f shell, and may change this gap markedly.", "The remaining notes are on the crystal's structure and ground state.", "A partly filled 5f shell has several states in r²SCAN, and a calculation can end in one that is up to 0.1 eV per atom above the lowest, with another gap and another ranking of the magnetic orders.", "r²SCAN puts the filled 5f levels of plutonium too high and the empty ones too low, so the real gap may be much wider than r²SCAN's, as it was by 1.5 to 2 eV in our tests of three dioxides.", "r²SCAN can choose the wrong magnetic order, or give one to a crystal that really has none."], "caution": "The crystal's structure or ground state is in some doubt; see the notes after the results.", "structure": {"cell": {"a": 8.096, "c": 17.434}, "sites": [["Cs", "6c", 0, 0, 0.3906], ["Sr", "3a", 0, 0, 0], ["Pu", "9d", 0.5, 0, 0.5], ["O", "18h", 0.1248, 0.8752, 0.159], ["O", "18h", 0.1692, 0.8308, 0.9386]], "relaxed_in": "r²SCAN", "starting_structure": "a calculated one from the Alexandria database"}, "values": {"band_gap_eV": 2.73, "gap_type": "direct", "least_direct_gap_eV": 2.73, "band_gap_with_spin_orbit_eV": null}, "ground_state": {"method": "r²SCAN", "program": "dft", "energy_above_hull_meV_per_atom": 38, "band_gap_eV": 1.05, "band_gap_with_spin_orbit_eV": 0.79, "magnetic_order": "antiferromagnetic"}, "notes_on_the_results": {"notes": ["HSE06 with spin–orbit coupling isn't set up here for magnets. The change that the coupling makes in r²SCAN would leave a gap of 2.47 eV, but what it does to this partly filled shell there needn't hold in HSE06.", "The remaining notes are on the crystal's structure and ground state.", "The ground state's moments on plutonium are the spins alone, without the orbital moments that spin–orbit coupling brings. The real moments on plutonium, and their order, may be quite different, or they may vanish.", "In its magnetic order, a distortion strains the crystal by up to 1.5% and shifts atoms by up to 0.08 Å, which is averaged out in the structure that is given.", "The ground state's band edges weren't searched for again with spin–orbit coupling, so its gap with that may be too wide."]}, "run_times": {"this_property": ["HSE06 single point with band energies, 2 runs (36 atoms, 12 k-points, bands at 8 k-points, spin-polarised): 13 to 25 min each on 32 vCPUs (Intel Xeon).", "PBEsol+U single point, 2 runs (36 atoms, 4 k-points, spin-polarised): 65 s to 2.1 min each on 4 vCPUs (Intel Xeon).", "PBEsol+U search for the lowest filling of the orbitals (36 atoms, 4 k-points, spin-polarised, light settings): 5.3 min on 4 vCPUs (Intel Xeon).", "Together these used 21 vCPU-hours."]}}